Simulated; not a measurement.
{"formula": "C4H14O8P2Zn", "space_group": "C2/c", "property": "refractive index and optical absorption", "method": {"name": "r²SCAN+rVV10 by independent particles, moved to HSE06's gap, without excitons, local fields, phonons or spin–orbit coupling", "program": "dft", "known_error": "In our tests on 54 crystals with direct gaps over 1.2 eV, it missed the refractive index measured below the gap by 3% on average, while Abbe numbers were about a quarter too high, and absorption near the edge was often only half the measured."}, "notes": ["The onsets share the error of HSE06's gap. In our tests on 19 crystals other than halides to which it gave over 6 eV, HSE06 missed the measured gap, mostly an edge of absorption, by 0.65 eV on average, and was usually too narrow.", "The remaining notes are on the crystal's structure and ground state.", "The gap in r²SCAN+rVV10 is typically 20 to 30% too narrow, by our tests."], "caution": "The crystal's structure or ground state is in some doubt; see the notes after the results.", "values": {"refractive_index_at_long_wavelengths": 1.55, "electronic_permittivity": 2.39, "refractive_index_at_589_nm": 1.56, "refractive_index_at_589_nm_by_polarisation": {"at 50° from a": 1.55, "along b": 1.55, "at 24° from c": 1.57}, "birefringence_at_long_wavelengths": 0.026, "birefringence_at_589_nm": 0.027, "abbe_number": 73, "onset_of_direct_absorption_at_1_per_μm_eV": 7.29, "onset_above_band_gap_eV": 0.11, "onset_of_direct_absorption_at_10_per_μm_eV": 7.96, "direct_absorption_at_589_nm_per_μm": 0, "efficiency_of_an_ideal_solar_cell_0.5_μm_thick_by_direct_absorption_percent": 0.0}, "structure": {"cell": {"a": 18.285, "b": 7.991, "c": 8.273, "beta": 116.03}, "sites": [["Zn", "4e", 0, 0.0588, 0.25], ["H", "8f", 0.0506, 0.3085, 0.0421], ["H", "8f", 0.1005, 0.3772, 0.9416], ["H", "8f", 0.1056, 0.4726, 0.6574], ["H", "8f", 0.1596, 0.2659, 0.3744], ["H", "8f", 0.1936, 0.0212, 0.5882], ["H", "8f", 0.2149, 0.3995, 0.5565], ["H", "8f", 0.2467, 0.1581, 0.7706], ["C", "8f", 0.1968, 0.1504, 0.6348], ["C", "8f", 0.2111, 0.2708, 0.5079], ["P", "8f", 0.1043, 0.1914, 0.6513], ["O", "8f", 0.0326, 0.198, 0.4634], ["O", "8f", 0.0945, 0.0671, 0.7785], ["O", "8f", 0.099, 0.3729, 0.0582], ["O", "8f", 0.112, 0.3695, 0.7392]], "relaxed_in": "r²SCAN+rVV10", "starting_structure": "a measured one from the Crystallography Open Database"}, "ground_state": {"method": "r²SCAN+rVV10", "program": "dft", "energy_above_hull_meV_per_atom": 42, "magnetic_order": "none"}, "notes_on_the_results": {"notes": ["Every transition is moved up by 1.24 eV, which makes the least direct gap 7.21 eV, as in HSE06. The band gap in HSE06 is 7.18 eV, and without phonons nothing is absorbed between the two.", "The transition across r²SCAN+rVV10's least direct gap, at Γ, is forbidden or nearly so: its Kane energy 2|p|²/m is under 0.01 eV. The first transition at that point whose mean Kane energy is 1 eV or more lies 1.34 eV higher.", "Some polarisation reaches 1 per μm at 7.26 eV, and at 7.80 eV all of them do, a spread of 0.54 eV. The first polarisation lies at 9° from a and the last nearly perpendicular to the ab plane, 88° apart.", "The remaining notes are on the crystal's structure and ground state.", "Its volume ends 6% smaller than in the measured structure from which it began."]}, "run_times": {"this_property": ["HSE06 single point with band energies (58 atoms, 12 k-points, bands at 5 k-points): 46 s on 16 vCPUs (AMD EPYC).", "r²SCAN+rVV10 single point with independent-particle optics, 2 runs (58 atoms, 32 k-points): 36 s (1 k-point for the optics, 99 empty bands) and 6.5 min (143 empty bands) on 16 vCPUs (AMD EPYC).", "Together these used 2.1 vCPU-hours."]}}